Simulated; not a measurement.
{"title": "A matched pair for the selective deposition of Ru: Ru(C₆H₆)(chd), with no inhibitor, on Co(0001) and on SiO₂", "precursor": "Ru(C₆H₆)(chd) [(benzene)(1,3-cyclohexadiene)ruthenium]", "co-reactant": "H₂ [hydrogen]", "series": ["Selective deposition: Ru(C₆H₆)(chd) [(benzene)(1,3-cyclohexadiene)ruthenium], with no inhibitor, on two surfaces. The first is each member in turn, and the second is amorphous SiO₂ with 4.1 OH per nm²", "Selective deposition: each precursor, with no inhibitor, on two surfaces. The first is bare Co(0001), and the second is amorphous SiO₂ with 4.1 OH per nm²"], "method": "Plane-wave PAW DFT, on periodic slabs. Learned potentials quenched any glass and proposed the poses and paths, and r²SCAN+rVV10 refined the lowest, so it gives the structures, bond lengths and charges. The other functionals' energies are single points on those structures, with hybrids only where the slab has a gap. A lower pose or path may exist, and only a few sorts of first reaction were searched.", "known_errors": "Such calculations failed our test of whether they predict a measured selectivity. A kinetic rule, which we fixed beforehand, turned their energies into a call of growth on one surface, on the other, or with no selectivity. It was right for 22 of 50 published cases (44%), where always saying “no selectivity” is right for 25. Of the 25 selective cases it got 6 and had 3 backwards, and it called 9 of the other 25 selective. Where all the functionals agreed it was right for 19 of 38. On 24 further cases it got 11, as does that same guess. This tests the slabs, the energies and that rule together, and says nothing of any one energy's accuracy. The simpler comparisons of rates that are given here weren't tested themselves, and neither they nor the methods' agreement should be read as a forecast of whether or where a film grows. Each surface is one small, ideal patch, which is taken to stay as it is. A rate is that of the most reactive site that was found, however scarce, so a face with few such sites can seem as reactive as one with many. Steps, grain boundaries, dirt, later reactions, the precursor's decomposition in the gas and the growth of nuclei are left out, so a ratio of first steps' rates isn't a film's selectivity. This method's transition states missed our check against measurements: r²SCAN+rVV10 put 18 of 19, mostly of small molecules on silicon and metals, lower against the gas than experiments do, and was off by 0.38 eV on average (76% of their mean size, or 3.7 decades in a rate at 250 °C), and rev-vdW-DF2 by 0.30 eV (59%). A second check judged r²SCAN+rVV10's mean errors by pass marks that we fixed beforehand. Its measurements are mostly of small molecules, and its desorptions mostly of weakly bound ones, near 200 K. The 55 free-energy barriers to desorption from metals were 22% off, mostly too high, which passes, but is no better than guessing one value for all (rev-vdW-DF2 was 30% off, mostly too low, and misses). Without Au and Ag r²SCAN+rVV10's error is 32%, which would miss. The 31 on bare oxides and graphite were 18% off, which passes (rev-vdW-DF2 was 29% off, and misses). The 20 prefactors of desorption were 1.5 decades off, mostly too high, which only just passes, but is no better than guessing one value for all. The 16 free-energy barriers to a first reaction on metals were 26% off, mostly too low, which misses (rev-vdW-DF2 was 26% off, mostly too low, and misses). The 14 free-energy barriers to a layer's decomposition on metals were 51% off, mostly too high, which misses, and is no better than guessing one value for all (rev-vdW-DF2 was 50% off, and misses). The worst was four times too high, in a perfect layer that left its fragments no free site, and 3 more layers gave no value. The 10 chances that a precursor reacts at a collision were 4.2 decades off, too high in 8, which misses, and is no better than guessing one value for all (rev-vdW-DF2 was 4.0 decades off, too high in 8, and misses). About half of those references are our estimates from the dose that saturates a face, whereas the calculation is for its best site. The 12 chances that H₂ or CH₄ reacts at a collision with a metal were 1.6 decades off, too high in 12, which passes (rev-vdW-DF2 was 1.0 decades off, too high in 10, and passes). The 43 full layers' densities were 27% off, which misses. On metals the outcome was right for 42 of 43 molecules that react on heating, and 18 of 27 that leave whole, which misses. Another 5 of its slowest cases hadn't ended. No rate was checked for a precursor of Mo, Ru or Hf, on a native oxide, or for any precursor on a layer. The SiO₂ slab isn't in its lowest form. The values here count from the slab as it was prepared, unless they say otherwise.", "definitions": "Energies are electronic ones, in eV, with no zero-point term. A binding energy, a top and a reaction energy count from the surface and the molecule apart, and are negative where they lie lower. A reaction's top is its highest saddle, or what stands in for one, and its products may lie higher still. Its barrier is that top above the whole molecule's bound state, as it's given. No barrier was searched between that state and the gas or a path's start, so the desorption barrier is taken as the binding's size. A reaction's values are those of the site where its path was followed, and its product may lie lower at another. A table of the fastest reaction's rates takes each method's own fastest at each temperature. Where an earlier saddle is given, though, it does lie between the gas and the bound state, and the top is the highest after it. A star marks what is bound to the surface, and ·H a molecule or ligand that has taken up a hydrogen.", "rates": {"about": "Rates are by transition-state theory, from each named method's energies on r²SCAN+rVV10's structures, with a value for each temperature. The spread is the range of the methods' logarithms. rev-vdW-DF2 and optB88-vdW are close kin, so their agreement shows little. Gases are ideal, with their translation, rigid rotation, symmetry number and spin. Calculated vibrations are r²SCAN+rVV10's harmonic ones, of the whole molecule and of the surface's light atoms that it engages. A small imaginary one counts as real, and any under 50 cm⁻¹ is raised to that. Estimated vibrations come from a rule of ours, which turns a gas's rigid motions into soft vibrations and is fitted to calculated ones, so their prefactors are only typical ones. On 919 calculated states, most of them outside that fit, it misses the free energy's thermal part by 12% on average (about 13-fold in a rate at 280 °C), and by far more with bulky ligands, so it's shifted to match a like calculated state where there is one. Where H₂ meets a precursor's fragment, the estimate for a top or an added product is instead the median of the like calculated ones, which misses those by 7% on average. Every site is taken to cover 0.2 nm², to match the calculated one, to ignore its neighbours and to trap each molecule that strikes it while it's empty. Desorption follows from that by detailed balance. Where an earlier saddle lies between the gas and the bound molecule, desorption has to cross that too. “At once” marks a constant over kT/h, about 10¹³ s⁻¹, where this theory fails and no spread is given. A reaction's rate is how fast an unreacted site is converted for good, if that were its only reaction. A product can fall back until its by-product leaves, or until a further step uses it up, which is assumed to take a second. Only the time that a site spends unreacted is counted, so a rate can exceed that step's. An H atom that splits off an arriving molecule on a metal is assumed not to return. The rate includes the wait for a molecule, so it can't exceed the collisions, and methods that all reach that limit may still differ on the barrier. Tunnelling, other conformers and a weakly bound molecule's free gliding are left out, so the spread isn't the whole error. These are single steps on an ideal face, and not rates of growth.", "celsius": [150, 250, 350], "pressures_Pa": {"precursor": 10, "co-reactant": 100}}, "surfaces": {"Co(0001)": {"is": "bare Co(0001)", "work_function_eV": {"r²SCAN+rVV10": 5.11}}, "SiO₂": {"is": "amorphous SiO₂ with 4.1 OH per nm²", "note": "This is one patch of 1.5 nm² of one glass, whose sites differ from each other and from other patches'. It has strained small rings, and hollows about 5 Å deep.", "slab's_band_edges_from_the_vacuum_eV": {"r²SCAN+rVV10": {"highest_filled": -8.15, "lowest_empty": -1.93}, "HSE06-D3(BJ)": {"highest_filled": -9.09, "lowest_empty": -1.75}}}}, "precursor_on_the_clean_surfaces": {"SiO₂": {"cell": "1.45 nm², 101 atoms before the gas, 1×1 k-points and 540 eV", "whole_molecule": {"held_by": "no bond or hydrogen bond, going by distances", "shortest_distances_Å": {"its C to the face's H": 2.11}, "bader_charge_of_the_bound_molecule_e": 0.08, "binding_energy_eV": {"r²SCAN+rVV10": -1.08, "rev-vdW-DF2": -0.96, "optB88-vdW": -1.28, "HSE06-D3(BJ)": -1.19, "ωB97M-V": -1.16, "spread": "0.32 eV (30%)"}, "vibrations": "calculated", "desorption": {"log10_prefactor_per_second_at_250_C": 17.9, "log10_rate_constant_per_second": {"r²SCAN+rVV10": [6.6, 8.8, 10.2], "rev-vdW-DF2": [8.0, 9.9, 11.2], "optB88-vdW": [4.2, 6.8, 8.6], "HSE06-D3(BJ)": [5.3, 7.7, 9.3], "ωB97M-V": [5.6, 8.0, 9.6], "spread": [3.8, 3.1, 2.6]}}}, "fastest_reaction_by_r²SCAN+rVV10_at_250_C": {"equation": "O–H* + Ru(C₆H₆)(chd) → O–Ru(C₆H₆)(chd·H)*", "doubts": ["Its top is the highest structure on the lowest way through all that DFT's search calculated, and may be no true saddle.", "Some of these results are doubtful; see the notes after them."], "sort": "addition of the face's O–H to its chd ligand and its Ru", "lengths_at_its_top_Å": {"O–H, parting": 1.34, "H–C, forming": 1.45, "Ru–O, forming": 3.23}, "bader_charge_of_the_gas's_atoms_at_its_end_e": 0.79, "barrier_eV": {"r²SCAN+rVV10": 0.31, "rev-vdW-DF2": 0.26, "optB88-vdW": 0.26, "HSE06-D3(BJ)": 0.36, "ωB97M-V": 0.37, "spread": "0.11 eV (35%)"}, "reaction_energy_eV": {"r²SCAN+rVV10": -1.37, "rev-vdW-DF2": -1.22, "optB88-vdW": -1.64, "HSE06-D3(BJ)": -1.33, "ωB97M-V": -1.46, "spread": "0.42 eV (31%)"}, "vibrations": "calculated", "log10_prefactor_per_second_at_250_C": 12.4, "notes_on_the_results": {"doubts": ["An approximate top stands in for its transition state, so its rate is rough. By r²SCAN+rVV10 at 250 °C its product mostly falls back, so its rate rests on the assumed further step, and would be higher if that is quicker."]}}, "other_reactions": [{"equation": "O–H* + Ru(C₆H₆)(chd) → O–Ru(chd)(C₆H₆·H)*", "doubts": ["Some of these results are doubtful; see the notes after them."], "r²SCAN+rVV10": {"reaction_energy_eV": -0.51}, "notes_on_the_results": {"doubts": ["At 250 °C its product mostly falls back.", "Another proposed path, which might be lower, came to nothing in DFT.", "A path with a saddle 0.33 eV lower was passed over, for its poorer product or its other stages.", "Its reaction energy is that of a lower form of the product, to which no way was calculated."]}}, {"equation": "Ru(C₆H₆)(chd) → Ru(C₆H₆)* + chd, with further changes of bonds", "doubts": ["Its rate, and any one energy for its whole equation, let the by-product leave as the product takes its settled form, which has more bonds to the face. No barrier to that was searched for, so the rate is an upper limit."], "r²SCAN+rVV10": {"reaction_energy_with_the_by_product_in_the_gas_eV": 1.05}, "notes_on_the_results": {"doubts": ["Bonds other than its own changed too, and the energies include that."]}}]}}, "co_reactant_on_the_clean_surface": {"Co(0001)": {"cell": "0.84 nm², 64 atoms before the gas, 3×3 k-points and 510 eV", "whole_molecule": {"held_by": "2 bonds between its H and the face's Co", "shortest_distances_Å": {"its H to the face's Co": 1.62}, "its_most_stretched_bond": "H–H, by 18%", "bader_charge_of_the_bound_molecule_e": -0.08, "binding_energy_eV": {"r²SCAN+rVV10": -0.34, "rev-vdW-DF2": -0.27, "optB88-vdW": -0.21, "spread": "0.13 eV (38%)"}, "vibrations": "calculated", "desorption": {"log10_prefactor_per_second_at_250_C": 14.1, "log10_rate_constant_per_second": {"r²SCAN+rVV10": [10.8, 11.4, 11.9], "rev-vdW-DF2": [11.6, 12.1, 12.4], "optB88-vdW": [12.4, 12.7, 12.9], "spread": [1.6, 1.3, 1.0]}}}, "fastest_reaction_by_r²SCAN+rVV10_at_250_C": {"equation": "H₂ → H* + H*", "doubts": ["Some of these results are doubtful; see the notes after them."], "sort": "scission of its H–H bond", "lengths_at_its_top_Å": {"H–H, parting": 1.14}, "bader_charge_of_the_gas's_atoms_at_its_end_e": -0.71, "barrier_eV": {"r²SCAN+rVV10": 0.06, "rev-vdW-DF2": 0.06, "optB88-vdW": 0.09, "spread": "0.03 eV"}, "top_eV": {"r²SCAN+rVV10": -0.27, "rev-vdW-DF2": -0.21, "optB88-vdW": -0.11, "spread": "0.16 eV (59%)"}, "reaction_energy_eV": {"r²SCAN+rVV10": -1.28, "rev-vdW-DF2": -0.98, "optB88-vdW": -0.89, "spread": "0.39 eV (30%)"}, "vibrations": "calculated", "notes_on_the_results": {"doubts": ["By r²SCAN+rVV10 at 250 °C its H could return within a second, so its rate holds only if that H is carried off."]}}, "log10_rate_of_the_fastest_reaction_per_site_per_second": {"r²SCAN+rVV10": [6.3, 6.2, 6.2], "rev-vdW-DF2": [6.2, 6.2, 6.1], "optB88-vdW": [6.1, 6.0, 5.9], "spread": [0.2, 0.2, 0.3]}}}, "comparison": {"about": "These are calculated steps on ideal slabs, and no forecast of whether or where a film grows, even where the methods agree. A rule that we built on such steps called 22 of 50 published cases of selective deposition rightly (44%), where always saying “no selectivity” gets 25. What follows comes from the same states as the rates above. The precursor's uptake is how often an empty site gains it for at least a second. Where the bound molecule stays that long, every collision is assumed to count, less any that a calculated saddle before that state turns back. Otherwise it's the collisions times the chance of its likeliest reaction that leaves its central atom there. It has a range where a product can fall back or carry that atom off, or where the whole molecule, if it ignored its neighbours, would fill most sites but leaves within a second, as the further step that uses that state up takes a second or no time. Where r²SCAN+rVV10 has a by-product leave within that second, its calculated exit is the further step, and gives no range.", "log10_of_the_precursor's_uptake_on_Co(0001)_over_that_on_SiO₂": {"r²SCAN+rVV10": ["0.0 to 4.2", "0.0 to 7.1", "0.1 to 9.0"], "rev-vdW-DF2": ["0.0 to 6.0", "0.0 to 8.6", "0.3 to 10.3"], "optB88-vdW": ["0.0 to 1.1", "0.0 to 4.5", "0.0 to 6.9"], "spread": [4.9, 4.1, 3.4]}, "at_250_C": "By r²SCAN+rVV10, on Co(0001) the precursor binds by 2.3 eV and stays, and is assumed to be taken up at every collision, which is an upper limit, as any barrier on its way in is left out. On Co(0001) its bound state already has a bond far longer than in the gas, and so is partly reacted. On SiO₂ the precursor is taken up by reacting (O–H* + Ru(C₆H₆)(chd) → O–Ru(C₆H₆)(chd·H)*), at very roughly 10^-3 s⁻¹, or at very roughly 10^4 s⁻¹ if that product, which can fall back, is used up at once. On SiO₂ the top is approximate, so the rate is rough. On SiO₂ that reaction may have an easier way than the one that is given, so the rate may be too low. Its calculated uptake is left undecided between the two by all 3 methods."}, "run_times": {"about": "Measured hours of all the calculations that this pair draws on, most of which other records share. A card is a GPU.", "programs": ["dft", "dft", "PET-MAD-S 1.6.0", "PET-OMat-S 1.0.0", "dft-python", "simple-dftd3 1.7"], "r²SCAN+rVV10": {"core_hours": 1671.84, "card_hours": 0.15}, "rev-vdW-DF2": {"core_hours": 28.53}, "optB88-vdW": {"core_hours": 37.24}, "HSE06-D3(BJ)": {"core_hours": 22.27, "card_hours": 0.12}, "ωB97M-V": {"core_hours": 101.59, "card_hours": 0.22}, "searches, and other runs": {"core_hours": 366.36, "card_hours": 0.28}}}